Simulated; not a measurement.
{"formula": "Hf4Ge2CN", "space_group": "P-3m1", "property": "Bader charges", "method": {"name": "r²SCAN, with Bader's analysis of the density", "program": "our DFT code", "known_error": "In our tests on over 100 crystals, our DFT code's and VASP's mean charges of an element differed by 0.01 e in the median, and by about 0.3 e at most, in perchlorates, where our DFT code's match a calculation with all the electrons."}, "notes": ["Sites are numbered by element in the order of the structure's list, and are given only where an element's atoms differ by 0.05 e or more.", "A Bader charge is not an oxidation state: in a salt it's usually smaller, and in an alloy it also counts how the atoms share the space.", "Our own script averages the atoms' charges, and gives any maximum of the density on a bond between two like atoms of a non-metal or metalloid to those atoms.", "Electrons between the atoms, as in an electride, count as an atom's unless the density has a maximum there.", "The values leave out spin–orbit coupling."], "structure": {"cell": {"a": 3.263, "c": 13.437}, "sites": [["Hf", "2d", "1/3", "2/3", 0.094], ["Hf", "2d", "1/3", "2/3", 0.4079], ["Ge", "2d", "1/3", "2/3", 0.7485], ["C", "1a", 0, 0, 0], ["N", "1b", 0, 0, 0.5]], "relaxed_in": "r²SCAN", "starting_structure": "a calculated one from the Open Quantum Materials Database"}, "values": {"mean_charges_e": {"Hf": 1.66, "Ge": -1.2, "C": -2.23, "N": -2.02}, "charges_of_unlike_sites_e": {"Hf1": 1.69, "Hf2": 1.63}, "mean_basin_volumes_Å3": {"Hf": 13.2, "Ge": 22.7, "C": 13.7, "N": 12.1}}, "ground_state": {"method": "r²SCAN", "program": "our DFT code", "energy_above_hull_meV_per_atom": 94, "magnetic_order": "none"}, "run_times": {"this_property": ["Our DFT code, r²SCAN single point with Bader charges (8 atoms, 900 k-points): 33 s on 4 vCPUs (AMD EPYC)."]}}